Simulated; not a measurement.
{"formula": "SiTe2", "space_group": "P-3m1", "property": "a calculation that gave no result", "of": {"calculation": "a search for hops corrected by DFT", "settings": {"ion": "Te", "by": "interstitial", "directions": 1}}, "method": {"name": "a search for hops corrected by DFT, for the crystal as relaxed in r²SCAN+rVV10", "program": "UPET 0.3.1, and the DFT code"}, "notes": ["The remaining notes are on the crystal's structure and ground state.", "A real form can lie above another if it is made at high pressure or temperature. DFT can also misrank two forms, as r²SCAN puts rutile above anatase, and hcp Co above bcc."], "structure": {"cell": {"a": 3.788, "c": 6.74}, "sites": [["Si", "1a", 0, 0, 0], ["Te", "2d", "1/3", "2/3", 0.2386]], "relaxed_in": "r²SCAN+rVV10", "starting_structure": "a calculated one from the Materials Project"}, "ground_state": {"method": "r²SCAN+rVV10", "program": "dft", "energy_above_hull_meV_per_atom": 121, "magnetic_order": "none"}, "notes_on_the_results": {"notes": ["No barrier is given for interstitial Te, since one candidate hop's saddle wasn't reached or wasn't sought, and the learned potential's rough energy halfway along it, 0.45 eV in this supercell, leaves open that this hop gives a lower path, once 0.28 eV is allowed for that energy's error. The search ran in the learned potential PET-MAD, in a supercell of 54 atoms that repeats every 11.4 Å, with the crystal's lattice held. The interstitial is neutral, since the crystal is a metal. As the potential relaxes it in this supercell, without DFT, the interstitial can rest in several forms. Form A is at (0.00, 0.00, 0.29), with 1 Si at 2.55 Å and 3 Te at 2.88 Å. Form B, which is 0.27 eV higher, is at (0.19, 0.09, 0.44), with 4 Si at 3.83 to 4.34 Å, 4 Te at 2.86 to 3.15 Å and 2 more Te at 3.41 Å. Form C, which is 0.39 eV higher, is spread out, with 3 Te atoms off their sites in place of 2, whose sites span 3.89 Å. In r²SCAN+rVV10, form A is the lowest, and form B is 0.10 eV higher and form C is 0.62 eV higher. Energies are counted from the interstitial's lowest form, and the potential's values, in the same supercell, are in brackets. Those values, all of the potential's other figures below and the lengths of the hops come from structures that the potential relaxed and DFT didn't. The interstitial's hop calculated in r²SCAN+rVV10 is one from form A to form A, in which 2 atoms move, but not in step, by 2.22 and 2.22 Å, with its saddle at 0.24 eV (0.27). The potential's own energies, on structures that it relaxed and DFT didn't, give 0.27 eV in this supercell. Taken as they stand, DFT's give a path in the ab plane at 0.24 eV. That figure is at best an upper limit, and doesn't count as a value. The potential's own figures are also in doubt, since the top of a hop that may decide the barrier changes from 0.27 to 0.00 eV between supercells of 54 and 324 atoms. Within one search, any second potential only recalculates the energies, with no atom moved, and its figures aren't given here.", "The remaining notes are on the crystal's structure and ground state.", "The crystal lies 121 meV per atom above another structure of this formula, one built by analogy with a form of SiS₂, in space group P2_1/c, whose strongest bonds, judged by their lengths, form a three-dimensional network."]}, "run_times": {"this_calculation": ["The learned potential PET-MAD, relaxations and nudged elastic bands for an interstitial's hops, then single points of the smaller cell in PET-OMat (55 atoms, at least 16 paths, minima and saddles relaxed again with 325 atoms): 1.8 h on 16 vCPUs (AMD EPYC).", "The learned potential PET-MAD, finite-difference Hessian to precondition DFT's steps, 4 runs (55 atoms): 35 to 53 s each on 4 vCPUs, summing to 2.9 min.", "r²SCAN+rVV10 single point, 5 runs (55 atoms, 36 k-points): 60 to 81 s each on 16 vCPUs (AMD EPYC), summing to 5.9 min.", "r²SCAN+rVV10 single point, 5 runs (55 atoms, 36 k-points): 50 to 89 s each on 16 vCPUs (AMD EPYC), summing to 5.7 min.", "Together these used 31 vCPU-hours."]}}